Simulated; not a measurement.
{"formula": "Dy5Ru19P12", "space_group": "P-62m", "property": "plasma frequency and Fermi velocity", "method": {"name": "r²SCAN", "program": "Our DFT code and BoltzTraP2 26.3.1", "known_error": "In our tests on 28 metals, its plasma frequencies missed the measured ones by 13% in the median and were mostly too high, most of all in the magnets Fe and FeSn, at 1.7 and 2.6 times the measured."}, "notes": ["BoltzTraP2 interpolated the bands from 120 irreducible k-points. The sums over the Fermi surface are at 300 K, without spin–orbit coupling. The plasma frequency is Drude's, unscreened. All electrons are taken to have one mean free path λ, which isn't calculated. Correlations that make electrons heavier are left out.", "The remaining notes are on the crystal's structure and ground state.", "Dy is calculated as trivalent, with its 4f electrons held in the core, so their moment and levels are left out. Its PAW file is pslibrary's, regenerated with an added f projector that was set by agreement with VASP."], "values": {"plasma_frequency_eV": 2.04, "rms_fermi_velocity_1e5_m_per_s": 2.4, "resistivity_times_mean_free_path_1e-16_ohm_m2": 30.2, "lowest_plasma_frequency_eV": 1.29, "highest_plasma_frequency_eV": 3.02, "resistivity_times_mean_free_path_along_best_axis_1e-16_ohm_m2": 14.0, "resistivity_times_mean_free_path_along_worst_axis_1e-16_ohm_m2": 71.6}, "structure": {"cell": {"a": 12.437, "c": 3.96}, "sites": [["Dy", "2c", "1/3", "2/3", 0], ["Dy", "3g", 0.1837, 0, 0.5], ["Ru", "1a", 0, 0, 0], ["Ru", "3f", 0.5548, 0, 0], ["Ru", "3g", 0.7172, 0, 0.5], ["Ru", "6j", 0.1851, 0.8078, 0], ["Ru", "6k", 0.1257, 0.4923, 0.5], ["P", "3f", 0.3731, 0, 0], ["P", "3f", 0.8151, 0, 0], ["P", "6k", 0.1716, 0.6944, 0.5]], "relaxed_in": "r²SCAN", "starting_structure": "a calculated one from the Materials Project"}, "ground_state": {"method": "r²SCAN", "program": "our DFT code", "energy_above_hull_meV_per_atom": 0, "magnetic_order_without_4f_moments": "none"}, "notes_on_the_results": {"notes": ["The plasma frequency is 1.29 eV in the ab plane and 3.02 along c, with a root mean square of 2.04. On their own k-mesh, these sums have 0.41 states per eV and atom at the Fermi level.", "The resistivity times λ is 71.6 × 10⁻¹⁶ Ω m² in the ab plane and 14.0 along c, with a harmonic mean of 30.2."]}, "run_times": {"this_property": ["Our DFT code, r²SCAN single point with band energies, 5 runs (36 atoms, 160 k-points): from 38 s (bands at 28 k-points) to 3.8 min (bands at 320 k-points) on 16 vCPUs, summing to 12 min.", "BoltzTraP2, band interpolation and Boltzmann transport, 3 runs (36 atoms, 17 bands): from 3 s (28 irreducible k-points) to 5 s (120 irreducible k-points) on 4 vCPUs (AMD EPYC), summing to 11 s.", "Together these used 3.2 vCPU-hours."]}}